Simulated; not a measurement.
{"formula": "Pr2BiN", "space_group": "P4/nmm", "property": "optical response and colour of a metal", "method": {"name": "r²SCAN+rVV10", "program": "our DFT code", "known_error": "In our tests on 21 metals, its reflectance near 633 nm missed the measured one by 4 percentage points in the median, but by 19 to 28 in copper, TiN and AuAl₂, and in an earlier test by 38 in VN."}, "notes": ["The spectrum is that of independent particles, without local fields or spin–orbit coupling. The free electrons' damping isn't calculated, but taken as 0.1 eV. The transitions between bands are smeared by 0.1 eV, and their lifetimes, which would smooth peaks and dips, are left out.", "A reflectance is a flat surface's at normal incidence, and the colour is that of its mirror reflection in daylight. They and ε are means over polarisations. The film is free-standing and has that mean ε, and the sunlight is AM1.5G. The sphere is far smaller than the wavelength, and a value for a range is a mean over photon energy.", "The 4f electrons of Pr are held in the core, so every transition from or to them is missing.", "The remaining notes are on the crystal's structure and ground state.", "Pr is calculated as trivalent, with its 4f electrons held in the core, so their moment and levels are left out. Its PAW file is pslibrary's, regenerated with an added f projector that was set by agreement with VASP.", "The ground state's values with spin–orbit coupling are our DFT code's without it, plus the changes that VASP finds in r²SCAN, since our DFT code can't add it with our PAW files that hold 4f electrons in the core."], "caution": "Some of these results are doubtful; see the notes after them.", "values": {"unscreened_plasma_energy_of_free_electrons_eV": null, "polarisation_of_plasmon_and_onset": "none, as they are those of the mean ε", "lowest_plasmon_eV": null, "interband_onset_eV": null, "reflectance_percent": {"450 nm": 39, "550 nm": 39, "633 nm": 37, "650 nm": 37}, "permittivity_at_633_nm": {"ε1": 12, "ε2": 9.0}, "interband_ε2": {"0.5 eV": 11, "0.75 eV": 9.4, "1 eV": 9.4, "1.25 eV": 8.9, "1.5 eV": 8.3, "2 eV": 9.4, "3 eV": 11, "5 eV": 10}, "colour_CIELAB": {"L*": 68, "a*": -1, "b*": 0, "C*": 1}, "sunlight_absorbed_by_an_opaque_piece_percent": 62, "daylight_through_a_10_nm_film_percent": 36, "width_of_hyperbolic_range_eV": 0.0, "absorption_of_a_small_sphere_in_water_um2_per_um3": {"400 to 700 nm": 10, "700 to 1350 nm": 4.2}, "mean_interband_ε2_from_800_to_2500_nm": 9.3}, "structure": {"origin_choice": 2, "cell": {"a": 4.751, "c": 9.429}, "sites": [["Pr", "2a", 0.75, 0.25, 0], ["Pr", "2c", 0.25, 0.25, 0.3272], ["Bi", "2c", 0.25, 0.25, 0.6951], ["N", "2c", 0.25, 0.25, 0.0835]], "relaxed_in": "r²SCAN+rVV10", "starting_structure": "a calculated one from the Materials Project"}, "ground_state": {"method": "r²SCAN+rVV10", "program": "our DFT code", "energy_above_hull_meV_per_atom": 7, "magnetic_order_without_4f_moments": "none"}, "notes_on_the_results": {"notes": ["In this method it is a semimetal, whose few free carriers depend on how the Fermi level is smeared. Their plasma energy comes out about 1.4 eV (1.3 across c and 1.4 along c), which is too rough to count as a value, and the plasmon gets none either.", "Up to 8 eV, the mean ε₂ of the transitions between bands has a local peak of 12 at 3.8 eV. It is already over 1 at 0.3 eV, the lowest energy that is looked at, so no onset is given.", "The absorption of a small sphere of it in water has no strong, clear peak between 0.5 and 5 eV, but rises to 49 μm² per μm³ by 5 eV. The sphere's plasmon needs ε₁ near −3.5 and a small ε₂.", "From 4.88 eV to 5.34 eV, ε₁ is negative for one polarisation and positive for another, and that is the widest of several such stretches. But to count as hyperbolic it has to be larger in size than ε₂ in both, and no such range is 0.05 eV wide. Within that stretch it comes nearest at 5.04 eV, where ε is −2.1 + 9.1i across c and 2.4 + 11i along c.", "The remaining notes are on the crystal's structure and ground state.", "The ground state's bands, in r²SCAN+rVV10, touch or overlap only slightly, and that functional can close a real gap."]}, "run_times": {"this_property": ["Our DFT code, r²SCAN+rVV10 single point with independent-particle optics (8 atoms, 294 k-points, 79 empty bands): 12 min on 4 vCPUs (AMD EPYC)."]}}